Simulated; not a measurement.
{"property": "migration barrier of a dopant or an impurity", "host": "HfO2", "host_structure": "monoclinic", "guest": "Ag", "defect": "interstitial Ag", "charge": 1, "unpaired_electrons": 0, "choice_of_charge": "A rough first look in r²SCAN tried the charges +2, +1 and 0. This one was taken as the lowest of those over part of the gap. It needn't be the stable one at a given Fermi level.", "definition": "The highest point of the lowest path that was found on which the guest can travel without end in at least one direction, counted from the defect's lowest form (a form is a relaxed local minimum), at a fixed charge and spin. As for diffusion in equilibrium, the path needn't pass through that form, though a guest that starts there has to get out of it first. The guest may take a host atom's site while that atom stays beside it (within 3.3 Å for the lowest form, unless the path has a lower one, and about 4.7 Å on the way, or 0.3 Å more in the larger cell). It leaves out the energy to form the defect, and any trapping at others.", "method": "Plane-wave PAW DFT in our DFT code, on the host's r²SCAN lattice, with the supercell fixed and all atoms free. Forms were relaxed from many starts and joined by climbing-image elastic bands, in r²SCAN at 420 eV, in 96 sites with one mean-value k-point. The search then went on from its low forms and hops in 240 sites with the Γ point. In all it took 124 relaxations and 78 bands in r²SCAN. r²SCAN's barrier is from single points on the deciding structures, at 520 eV with one mean-value k-point. HSE06's adds to each of those the change from r²SCAN to HSE06 in the 96-site cell, where both relaxed the forms and the bands. HSE06 had no search of its own. The barrier has no spin polarisation. Single points at 420 eV, with the searches' k-points, then tested the lowest form and the highest saddle against r²SCAN's triplet and, if that lay under 2.5 eV above, against a start with opposite spins. Warnings about magnetism can come from those. A charged cell has a uniform background, and no correction, which would nearly cancel in a barrier. There is no zero-point, thermal, spin–orbit or added dispersion term.", "known_errors": "Against measured barriers of interstitials, r²SCAN missed 13 in covalent semiconductors, mostly silicon, by 0.11 eV on average (at worst 0.75 too low); 5 of H, Li and He in TiO₂, SnO₂ and In₂O₃ by 0.42 eV on average (at worst 1.15 too low); and 10 loosely measured ones, most in nitrides, by 0.43 eV on average (at worst 1.15 too low). HSE06 did about as well. None was of a halogen or in HfO₂, ZrO₂ or Al₂O₃, and a measured barrier can include trapping or be along a harder direction. The search can miss a lower form or path. A second one, with other random starts and twice the effort, moved 3 of 97 barriers by over 0.1 eV. VASP, on the same structures, came within 0.02 eV of 18 r²SCAN barriers of closed-shell defects in hosts with a gap, on average, and 0.11 at worst.", "migration_barrier_eV": {"r2SCAN": 2.57, "HSE06": 2.56}, "r2SCAN_barrier_is_for_travel": "in all three dimensions, to within about 0.05 eV", "directions": {"about": "These are r²SCAN's as relaxed, and those by extent count from form A. Directions and planes are in the conventional cell, and stand for their equivalents, which together may span more dimensions than one path does. All but the lowest had a lighter search, and so are upper bounds.", "r2SCAN_barriers_by_extent_of_travel_eV": {"within the (1 0 0) plane": 2.57, "in all three dimensions": 2.6}}, "path": {"about": "Structures and energies here are r²SCAN's as relaxed, before the final single points, and energies count from form A. A letter stands for all of a form's copies by symmetry, and a hop may be taken either way. Up to five of the lowest forms are listed, with those on the path. Other atoms than those named may lie well off their sites.", "forms": {"A": {"r2SCAN_energy_eV": 0.0, "is": "Ag between the sites. Nearest to the guest are 5 O at 2.13 to 2.40 Å, 2 Hf at 2.58 to 2.65 Å and 1 O at 2.65 Å."}, "B": {"r2SCAN_energy_eV": 1.74, "is": "Ag 0.8 Å from a site of Hf, with a displaced Hf atom 2.5 Å from it. Nearest to the guest are 5 O at 2.12 to 2.56 Å and 1 Hf at 2.50 Å."}, "C": {"r2SCAN_energy_eV": 1.76, "is": "Ag between the sites, with a displaced Hf atom 2.7 Å from it. Nearest to the guest are 2 O at 2.05 to 2.08 Å and 2 O at 2.33 to 2.34 Å."}, "D": {"r2SCAN_energy_eV": 2.11, "is": "Ag between the sites. Nearest to the guest are 2 O at 2.01 to 2.14 Å, 1 O at 2.40 Å and 1 Hf at 2.50 Å."}, "E": {"r2SCAN_energy_eV": 2.19, "is": "Ag between the sites. Nearest to the guest are 4 O at 2.16 to 2.35 Å, 2 O at 2.57 to 2.60 Å and 1 Hf at 2.60 Å."}, "F": {"r2SCAN_energy_eV": 2.4, "is": "Ag between the sites. Nearest to the guest are 4 O at 2.04 to 2.32 Å."}}, "hops": [{"hop": 1, "between": ["A", "F"], "largest_moves": "Hf by 1.4 Å and Ag by 0.6 Å", "r2SCAN_energies_along_it_eV": [0.0, 0.35, 1.79, 2.57, 2.4], "is_the_highest": true}, {"hop": 2, "between": ["F", "C"], "largest_moves": "Ag by 1.6 Å", "r2SCAN_energies_along_it_eV": [2.4, 2.46, 2.23, 1.85, 1.76]}, {"hop": 3, "between": ["C", "B"], "largest_moves": "Ag by 1.0 Å", "r2SCAN_energies_along_it_eV": [1.76, 1.78, 1.81, 1.8, 1.74]}, {"hop": 4, "between": ["D", "B"], "largest_moves": "Ag by 1.9 Å", "r2SCAN_energies_along_it_eV": [2.11, 2.16, 2.2, 2.15, 1.83, 1.74]}, {"hop": 5, "between": ["A", "D"], "largest_moves": "Hf by 1.6 Å and Ag by 0.9 Å", "r2SCAN_energies_along_it_eV": [0.0, 0.25, 1.36, 1.99, 2.25, 2.16, 2.11]}], "a_sequence_of_hops_that_repeats": [1, 2, 3, 4, 5], "at_the_highest_saddle": "Nearest to the guest are 3 O at 2.05 to 2.17 Å and 1 O at 2.40 Å."}, "r2SCAN_as_relaxed_by_sites_in_the_supercell_eV": {"96": 2.57, "240": 2.57, "96, for the larger cell's form and saddle": 2.57}, "structures": {"about": "The cells are the host's r²SCAN ones. The atoms are those within 4.5 Å of the guest, in Å from it, as r²SCAN relaxed them. The saddle needn't lie beside the lowest form.", "space_group": "P2_1/c (14)", "conventional_cell_ang": [[5.114, 0.0, 0.0], [0.0, 5.182, 0.0], [-0.871, 0.0, 5.223]], "supercell_ang": [[-3.373, 10.363, -10.446], [3.373, 10.363, 10.446], [14.471, 0.0, 5.223]], "lowest_form": ["Ag 0.00 0.00 0.00", "O -0.62 1.36 1.52", "O -1.19 -1.71 0.54", "O 1.88 -0.99 -0.62", "O -0.51 -0.63 -2.26", "O 0.03 2.01 -1.31", "Hf 1.30 0.52 -2.16", "Hf -2.36 0.06 1.19", "O 1.34 -1.09 2.01", "O 2.34 1.54 -0.38", "Hf 0.72 -2.67 0.69", "Hf 0.76 2.71 0.63", "Hf 2.98 0.04 1.06", "Hf -1.76 -2.15 -1.52", "O -2.83 1.52 -0.31", "O 1.83 1.59 2.25", "Hf 0.27 0.51 3.29", "O -1.47 -0.58 3.00", "O -0.01 -3.18 -1.24", "O -3.33 -0.99 -0.54", "Hf -1.73 3.07 -1.54", "O -0.96 3.76 0.32", "O -2.37 1.58 -2.93", "O 2.28 -1.06 -3.23", "O 0.45 1.13 -3.93", "Hf 3.41 -2.12 -1.55", "O -3.31 1.59 2.32", "Hf -1.31 0.03 -4.14", "O 2.30 -3.68 -0.33", "O -2.86 -1.08 -3.15", "O -0.41 -4.17 1.34", "O 4.13 -1.48 0.36", "O 2.81 1.64 -3.02", "Hf -3.96 0.48 -1.96", "O -3.82 -1.10 2.10"], "highest_saddle": ["Ag 0.00 0.00 0.00", "O 0.95 1.46 -1.09", "O 1.36 -1.66 -0.06", "O -1.65 -0.98 1.01", "O -1.29 -1.23 -1.61", "O 0.20 2.03 1.67", "Hf 2.57 0.12 -0.71", "Hf -1.03 0.54 2.46", "Hf -0.52 2.69 -0.30", "O -2.14 1.55 0.79", "Hf -0.54 -2.69 -0.29", "O 0.74 -0.58 2.61", "Hf -2.76 0.10 -0.73", "O -1.76 1.67 -1.78", "O 1.68 -0.69 -2.42", "Hf 1.94 -2.11 1.92", "O 3.07 1.57 0.73", "O 0.20 -3.18 1.65", "Hf 0.56 0.25 -3.70", "O 3.54 -0.95 0.94", "O 1.17 3.84 0.08", "Hf 1.93 3.11 1.91", "O -3.94 -1.44 0.03", "Hf -3.20 -2.08 1.93", "O -2.06 -1.04 3.60", "O -2.11 -3.68 0.70", "O 0.64 -4.14 -0.98", "O 3.53 1.61 -1.93", "O 1.16 2.10 -3.65", "O -3.52 -0.59 -2.60", "O -0.23 1.15 4.29", "O -1.66 -3.67 -1.93"]}, "warnings_in_any_run_including_those_set_aside": {"cutoff_below_recommended": "The cutoff of 420 eV is below the recommended 500 eV.", "changed_orbitals": "An atom's p, d or f electrons moved to other orbitals or atoms between two SCF runs.", "neb_end_point": "The first end point is at least 0.007 eV higher than another geometry on the same side of the energy maximum, so the barrier from this end point is underestimated."}, "run_times": ["a first look at one charge, with several r²SCAN relaxations side by side, in our DFT code (97 atoms): 505 s on 16 vCPUs (AMD EPYC).", "a stretch of the search, which is many r²SCAN relaxations and elastic bands, in our DFT code, 4 runs (97 to 241 atoms): 905 to 6,639 s each on 16 vCPUs (AMD EPYC).", "r²SCAN single point, in our DFT code, 2 runs (97 atoms): 37 s each on 16 vCPUs (AMD EPYC).", "r²SCAN single point, at the higher cutoff and on the finer mesh, in our DFT code, 6 runs (241 atoms): 117 to 237 s each on 16 vCPUs (AMD EPYC).", "relaxations in r²SCAN and then in HSE06, in our DFT code (97 atoms): 148 s on 16 vCPUs (AMD EPYC).", "elastic bands in r²SCAN and then in HSE06, with their ends' relaxations, in our DFT code, 5 runs (97 atoms): 545 to 762 s each on 16 vCPUs (AMD EPYC).", "HSE06 single point, in our DFT code (97 atoms): 186 s on 16 vCPUs (Intel Xeon).", "r²SCAN single points that test a closed shell against spin-polarised states, in our DFT code, 3 runs (97 to 241 atoms): 93 to 310 s each on 16 vCPUs (AMD EPYC)."]}